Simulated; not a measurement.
{"formula": "WPdPt2", "space_group": "P4/mmm", "property": "electric field gradients and quadrupole couplings", "method": {"name": "r²SCAN", "program": "our DFT code", "known_error": "These runs use's own PAW data, which differ from the ground state's."}, "notes": ["The gradients are for atoms at rest. Vzz is the tensor's principal value of largest size. A coupling is the size of eQVzz/h, for the isotope's tabulated quadrupole moment Q (Stone, IAEA, INDC(NDS)-0833, 2021).", "Spin–orbit coupling is left out, which can move the gradients at and beside W and Pt. In our tests it moved some heavy elements' by next to nothing, and Bi's in Bi₂Se₃ by over half.", "We haven't compared a gradient at W and Pt with measurement, so the known error doesn't cover it."], "caution": "Some of these results are doubtful; see the notes after them.", "values": {"sites": {"W": {"Vzz_1e21_V_per_m2": 4.27, "asymmetry": 0.0}, "Pd": {"Vzz_1e21_V_per_m2": 2.33, "asymmetry": 0.0, "isotope": "105Pd", "quadrupole_coupling_size_MHz": 37.2, "highest_NQR_line_MHz": 11.2}, "Pt": {"Vzz_1e21_V_per_m2": -0.79, "asymmetry": 0.0, "Vzz_axis": "along c"}}}, "structure": {"cell": {"a": 2.777, "c": 7.897}, "sites": [["W", "1a", 0, 0, 0], ["Pd", "1b", 0, 0, 0.5], ["Pt", "2h", 0.5, 0.5, 0.2391]], "relaxed_in": "r²SCAN", "starting_structure": "a calculated one from the Alexandria database"}, "ground_state": {"method": "r²SCAN", "program": "our DFT code", "energy_above_hull_meV_per_atom": 24, "magnetic_order": "none"}, "notes_on_the_results": {"notes": ["By Löwdin's projections in our DFT code, Pt's d orbitals hold 8.87 electrons, and dxy + dx²−y² − (dxz + dyz)/2 − dz² is +0.04, with z along the axis of Vzz. These counts move charge from anions to cations, so they compare only between sites with like neighbours, and to about 0.03 electron. A positive imbalance makes Vzz more positive, but uneven p orbitals, which aren't counted, often outweigh it.", "The gradient at Pd and Pt is what is left of large parts that cancel. In our repeats of gradients over 0.3 × 10²¹ V/m² that passed our other checks, our DFT code's and VASP's sizes differed by over a quarter at 3 of 36 sites of Pd.", "At W and Pd, a coarser mesh of k-points may change the gradient by up to a quarter, or by 0.04 × 10²¹ V/m² where it is small."]}, "run_times": {"this_property": ["Our DFT code, r²SCAN single point with electric field gradients (4 atoms, 16,000 k-points): 94 s on 4 vCPUs (Intel Xeon).", "Our DFT code, r²SCAN single point with electric field gradients on a coarser k-mesh as a check (4 atoms, 6,174 k-points): 53 s on 4 vCPUs (Intel Xeon).", "Our DFT code, r²SCAN single point (4 atoms, 3,468 k-points): 36 s on 4 vCPUs (Intel Xeon).", "Together these used 12 vCPU-minutes."]}}